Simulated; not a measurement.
{"formula": "C6H8N10S2Zn", "space_group": "P-1", "property": "band gap", "method": {"name": "HSE06, without phonons or spin–orbit coupling, but for the values that name the coupling", "program": "dft", "known_error": "In our tests on crystals of molecules or rare-gas atoms, HSE06's gap was 2 to 4.6 eV narrower than our G₀W₀'s and 3.8 narrower than one measured band gap, though 0.3 above one edge of absorption."}, "notes": ["HSE06's band edges were sought on its k-mesh, at points where the ground state's bands lie at or near their edges, and where its own levels pointed to a narrower gap. So a place that symmetry doesn't fix is usually taken from those bands, and is only rough.", "Coordinates of k are in the reciprocal axes of the conventional cell.", "The remaining notes are on the crystal's structure and ground state.", "r²SCAN makes azides too stable beside N₂. So an azide can seem stable though the real one would release energy by giving off N₂."], "values": {"band_gap_eV": 4.46, "gap_type": "indirect, but nearly direct", "valence_top_at": "zone-boundary point k = (0, 0.5, 0)", "conduction_bottom_at": "Γ", "least_direct_gap_eV": 4.47, "least_direct_gap_at": "near k = (0.02, −0.23, 0.18)", "band_gap_with_spin_orbit_eV": 4.46}, "structure": {"cell": {"a": 7.843, "b": 8.174, "c": 9.951, "alpha": 95.28, "beta": 99.31, "gamma": 98.97}, "sites": [["Zn", "2i", 0.2174, 0.2946, 0.2818], ["C", "2i", 0.0904, 0.6979, 0.9326], ["C", "2i", 0.1051, 0.9472, 0.8547], ["C", "2i", 0.1665, 0.6224, 0.4053], ["C", "2i", 0.1978, 0.7415, 0.5139], ["C", "2i", 0.2349, 0.7771, 0.0209], ["C", "2i", 0.2889, 0.4765, 0.5631], ["N", "2i", 0.0152, 0.7926, 0.8395], ["N", "2i", 0.0678, 0.0627, 0.7733], ["N", "2i", 0.2168, 0.4723, 0.4319], ["N", "2i", 0.2894, 0.1002, 0.3645], ["N", "2i", 0.3152, 0.3596, 0.9234], ["N", "2i", 0.3293, 0.3898, 0.0409], ["N", "2i", 0.346, 0.3485, 0.6186], ["N", "2i", 0.3468, 0.4264, 0.1615], ["N", "2i", 0.3989, 0.0234, 0.334], ["N", "2i", 0.4973, 0.0532, 0.6921], ["H", "2i", 0.0515, 0.9604, 0.2893], ["H", "2i", 0.0338, 0.5676, 0.9257], ["H", "2i", 0.1369, 0.1802, 0.7981], ["H", "2i", 0.1086, 0.6358, 0.3013], ["H", "2i", 0.175, 0.8685, 0.5186], ["H", "2i", 0.318, 0.7288, 0.0995], ["H", "2i", 0.3485, 0.2425, 0.5578], ["H", "2i", 0.4116, 0.3653, 0.7163], ["S", "2i", 0.2974, 0.6671, 0.6585], ["S", "2i", 0.2834, 0.9821, 0.9884]], "relaxed_in": "r²SCAN+rVV10", "starting_structure": "a measured one from the Crystallography Open Database"}, "ground_state": {"method": "r²SCAN+rVV10", "program": "dft", "energy_above_hull_meV_per_atom": 295, "band_gap_eV": 3.64, "magnetic_order": "none"}, "notes_on_the_results": {"notes": ["Spin–orbit coupling doesn't change the gap in r²SCAN on this structure, and so is taken not to change HSE06's.", "The remaining notes are on the crystal's structure and ground state.", "Its volume ends 7% smaller than in the measured structure from which it began. The calculation leaves out thermal and zero-point expansion."]}, "run_times": {"this_property": ["HSE06 single point with band energies (54 atoms, 12 k-points, bands at 7 k-points): 59 s on 32 vCPUs (Intel Xeon).", "r²SCAN single point, 2 runs (54 atoms): 11 s (18 k-points) and 31 s (72 k-points) on 16 vCPUs (Intel Xeon).", "r²SCAN single point with band energies, 3 runs (54 atoms, 18 k-points): from 13 s (bands at 15 k-points) to 30 s (bands at 81 k-points) on 16 vCPUs (Intel Xeon), summing to 63 s.", "r²SCAN+SOC single point with band energies (54 atoms, 18 k-points, with a search for the band edges over many further k-points): 38 s on 16 vCPUs (Intel Xeon).", "Together these used 70 vCPU-minutes.", "Of these, the runs added for a study of the band edges with spin–orbit coupling (methods run: r²SCAN, r²SCAN+SOC) used 38 vCPU-minutes.", "A calculation may also rest on runs that weren't added for it."]}}